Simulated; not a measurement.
{"formula": "Cs2NaBi", "space_group": "P6_3/mmc", "property": "refractive index and optical absorption", "method": {"name": "r²SCAN+rVV10 by independent particles, moved to HSE06's gap, without excitons, local fields, phonons or spin–orbit coupling", "program": "dft", "known_error": "In our test on PbTe, whose gap spin–orbit coupling nearly closes, this method falsely made it a solar cell of 28% efficiency."}, "notes": ["If p, d or f levels of Bi form a band edge, spin–orbit coupling mixes them, which can brighten a weak or forbidden transition, though not one that parity forbids, and can shrink the spread between polarisations.", "The onsets share the error of HSE06's gap. In our tests on 56 compounds of Tl, Pb or Bi, HSE06 without spin–orbit coupling missed the measured gap by 0.5 eV on average, and was usually too wide.", "The remaining notes are on the crystal's structure and ground state.", "The ground state's two gaps alone don't show whether spin–orbit coupling has inverted the bands.", "Without spin–orbit coupling, the gap in r²SCAN+rVV10 of a compound of Pb, Bi or Po can be far wider than the real one, as it is in PbTe and Bi₂Te₃.", "With spin–orbit coupling a gap in r²SCAN+rVV10 is usually too narrow, unless the bands are inverted, so it needn't be nearer the real one than the gap without."], "caution": "Some of these results are doubtful; see the notes after them.", "structure": {"cell": {"a": 5.862, "c": 12.492}, "sites": [["Cs", "4f", "1/3", "2/3", 0.5855], ["Na", "2b", 0, 0, 0.25], ["Bi", "2c", "1/3", "2/3", 0.25]], "relaxed_in": "r²SCAN+rVV10", "starting_structure": "a calculated one from the Open Quantum Materials Database"}, "values": {"refractive_index_at_long_wavelengths": 2.79, "electronic_permittivity": 7.78, "refractive_index_at_589_nm": 2.94, "refractive_index_at_589_nm_by_polarisation": {"across c": 2.73, "along c": 3.38}, "birefringence_at_long_wavelengths": 0.162, "birefringence_at_589_nm": 0.651, "abbe_number": null, "onset_of_direct_absorption_at_1_per_μm_eV": 0.91, "onset_above_band_gap_eV": 0.31, "onset_of_direct_absorption_at_10_per_μm_eV": 1.68, "direct_absorption_at_589_nm_per_μm": 33, "efficiency_of_an_ideal_solar_cell_0.5_μm_thick_by_direct_absorption_percent": 15.5}, "ground_state": {"method": "r²SCAN+rVV10", "program": "dft", "energy_above_hull_meV_per_atom": 0, "magnetic_order": "none"}, "notes_on_the_results": {"notes": ["Spin–orbit coupling takes much of HSE06's gap, so this spectrum, which lacks it, may be far from the real one.", "Every transition is moved up by 0.12 eV, which makes the least direct gap 0.60 eV, as in HSE06. That is also its band gap.", "The transition across r²SCAN+rVV10's least direct gap, at Γ, is forbidden or nearly so: its Kane energy 2|p|²/m is under 0.01 eV. The first transition at that point whose mean Kane energy is 1 eV or more lies 0.27 eV higher.", "Direct absorption that is under 1 per μm, but can still matter in a thick piece, begins at the least direct gap of 0.60 eV.", "Some polarisation reaches 1 per μm at 0.90 eV, and at 1.02 eV all of them do, a spread of 0.12 eV. By axis, it is first reached at 0.90 eV across c and 1.02 eV along c.", "Up to 8 eV, the mean ε₂, smoothed by 0.1 eV, has peaks of 9.1 at 2.1 eV, 8.9 at 3.1 eV, 8.8 at 3.8 eV and 2.0 at 6.0 eV.", "Light of 589 nm lies above the direct gap, so the index there is the real part of a complex one, which we haven't tested and which can change fast with the wavelength. The mean index doesn't rise from 656 nm to 486, where it is 3.34 and 2.80, so it has no Abbe number.", "Sunlight (AM1.5G) offers 62.0 mA/cm² above the band gap of 0.60 eV, of which a film 500 nm thick on a mirror, with no reflection at its front, absorbs 51.0. With only the radiative loss of a perfect absorber with that gap, a film's efficiency would be 15.5%.", "Spin–orbit coupling, which is left out, narrows the least direct gap by 0.52 eV, and may move the onsets by as much. A solar cell's efficiency could be far from this one.", "Spin–orbit coupling may invert these bands, which would make this spectrum's edge false."]}, "run_times": {"this_property": ["HSE06 single point with band energies (8 atoms, 75 k-points, bands at 5 k-points): 17 s on 16 vCPUs (AMD EPYC).", "r²SCAN+rVV10 single point with independent-particle optics (8 atoms, 108 k-points, 103 bands, k·p interpolation between the k-points): 62 s on 4 vCPUs (AMD EPYC).", "r²SCAN+rVV10 single point with independent-particle optics (8 atoms, 108 k-points, 1 k-point for the optics, 13 empty bands): 22 s on 4 vCPUs (AMD EPYC).", "Together these used 10 vCPU-minutes."]}}